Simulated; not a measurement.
{"formula": "WSi2", "space_group": "I4/mmm", "property": "the elastic constants, and the bulk, shear and Young's moduli, in a hybrid", "method": {"name": "small strains in a hybrid, starting from the crystal as relaxed in HSEsol", "program": "dft", "run_in": "HSEsol", "as_run": ["The DFT code strained the relaxed crystal in HSEsol. Its stresses are corrected for a coarse k-mesh by runs of r²SCAN. r²SCAN has next to no gap there, so that correction is rough."], "in_general": "The crystal is strained slightly along each independent direction, in the hybrid that relaxed it and its own magnetic order. Each cell's atoms are relaxed on a coarse k-mesh, and r²SCAN's change of stress on a fine one corrects for that, except in a magnetic or correlated insulator, or where a strain nearly closes r²SCAN's gap. The moduli are Hill's means at 0 K. The DFT code relaxes the crystal and each strained cell's atoms, and gives the stresses. Our own scripts combine them and fit the constants.", "caveats": ["Those differ slightly, which adds to the error of any difference between the runs, and can by itself fail a check."]}, "caution": "Some of these results are doubtful; see the notes after them.", "structure": {"cell": {"a": 3.189, "c": 7.768}, "sites": [["W", "2a", 0, 0, 0], ["Si", "4e", 0, 0, 0.3351]], "relaxed_in": "HSEsol", "starting_structure": "a measured one from the Crystallography Open Database"}, "values": {"bulk_modulus_in_GPa": 252, "shear_modulus_in_GPa": 222, "Young's_modulus_in_GPa": 515}, "notes_on_the_results": {"notes": ["The DFT code strained the relaxed crystal in HSEsol. Its stresses are corrected for a coarse k-mesh by runs of r²SCAN. r²SCAN has next to no gap there, so that correction is rough.", "Elastic constants in GPa (atoms relaxed under strains of about 2%, x along a and y in the plane of a and b): C₁₁ = 487, C₁₂ = 131, C₁₃ = 105, C₃₃ = 618, C₄₄ = 236, C₆₆ = 231.", "A polycrystal, by Hill's mean: bulk modulus 252 GPa, shear modulus 222 GPa, Young's modulus 515 GPa, Poisson's ratio 0.16.", "With 864 k-points on the coarse mesh in place of 576, the bulk and shear moduli are 252 and 223 GPa, and single strains' stiffnesses move by up to 1%.", "Held at the hybrid's lattice and not its own, and with its atoms relaxed, r²SCAN gives a bulk modulus of 255 GPa and a shear modulus of 218 GPa."], "on_the_method": {"caveats": ["With 864 k-points on the coarse mesh in place of 576, the bulk and shear moduli are 252 and 223 GPa, and single strains' stiffnesses move by up to 1%."]}}, "run_times": {"this_calculation": ["r²SCAN relaxation in a fixed cell for the elastic constants, 5 runs (3 atoms, 23×23×23 k-mesh): from 17 s (3 steps) to 82 s (4 steps) on 16 vCPUs, summing to 3.0 min.", "HSEsol relaxation in a fixed cell for the elastic constants, 4 runs (3 atoms, 576 k-points): from 47 s (3 steps) to 2.0 min (4 steps) on 16 vCPUs (Intel Xeon), summing to 5.6 min.", "r²SCAN single point for the elastic constants, 8 runs (3 atoms): from 5 s to 7 s (both of those: 576 k-points) on 4 vCPUs (Intel Xeon), summing to 45 s.", "r²SCAN single point for the elastic constants, 4 runs (3 atoms, 23×23×23 k-mesh): 5 to 15 s each on 16 vCPUs, summing to 43 s.", "HSEsol single point for the elastic constants, 4 runs (3 atoms, 864 k-points): 51 to 96 s each on 16 vCPUs (Intel Xeon), summing to 4.7 min.", "Together these used 3.8 vCPU-hours."]}}